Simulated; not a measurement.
{"formula": "Nb10Sn3Ge3", "space_group": "Fmm2", "property": "relaxed structure and formation energy", "method": {"name": "r²SCAN", "program": "dft", "known_error": "On alloys and other crystals with few anions or none in our tests, it missed measured formation enthalpies by 0.05 eV per atom and volumes by 1.5% on average. Its competing phases and elements may have used any of our builds. Put on one zero, their energies agreed within 0.13 meV per atom in nine of ten, but about one magnetic run in fifty ended in another state."}, "notes": ["A learned potential took the relaxation's first steps, and DFT finished it. No distortion of lower symmetry was looked for, except any that an order of spins or orbitals brings, so the crystal may be unstable against one.", "The values with spin–orbit coupling rest on a further run, with no atom moved. All the others leave it out.", "The hull is built from a list of measured and predicted phases of these elements, in the same method. Most of those were relaxed by a learned potential and then loosely by DFT, which in a few left the potential's cell as it was.", "In our tests the cohesive energies of 22 transition metals missed by 0.4 eV per atom on average, and a compound carries its elements' errors in proportion.", "The states at the Fermi level are averaged over about 0.1 eV.", "A label such as Nb1 counts that element's sites, in the structure's order.", "The formation energy is relative to bcc Nb, grey Sn and diamond Ge.", "Our list of phases has no other structure of this formula, so none was compared.", "The relaxed crystal is itself among the listed phases, one from the Materials Project.", "r²SCAN puts grey tin, the reference for Sn, about 0.1 eV per atom too far below white tin, the metal (against the real difference in Mehl et al., arXiv:2010.07168). So a metal's formation energy can be about 0.1 eV too high for each Sn atom, as our fit to measured intermetallics also finds, with a wide scatter. That changes its energy above the hull only where elemental Sn is a competing phase."], "structure": {"cell": {"a": 5.177, "b": 14.948, "c": 14.825}, "sites": [["Nb", "8c", 0, 0.1031, 0], ["Nb", "8c", 0, 0.1022, 0.3596], ["Nb", "8c", 0, 0.1704, 0.7885], ["Nb", "8c", 0, 0.1767, 0.5749], ["Nb", "8d", 0.2483, 0, 0.6891], ["Sn", "4a", 0, 0, 0.5175], ["Sn", "8c", 0, 0.1692, 0.1813], ["Ge", "4a", 0, 0, 0.8511], ["Ge", "8b", 0.25, 0.25, 0.4303]], "relaxed_in": "r²SCAN", "before_relaxation": {"source": "a calculated one from the Materials Project", "space_group": "Fmm2", "cell": {"a": 5.243, "b": 15.01, "c": 14.867}, "sites": [["Nb", "8c", 0, 0.1025, 0], ["Nb", "8c", 0, 0.1028, 0.3587], ["Nb", "8c", 0, 0.1704, 0.7888], ["Nb", "8c", 0, 0.1756, 0.5756], ["Nb", "8d", 0.249, 0, 0.6878], ["Sn", "4a", 0, 0, 0.5158], ["Sn", "8c", 0, 0.1695, 0.1809], ["Ge", "4a", 0, 0, 0.8501], ["Ge", "8b", 0.25, 0.25, 0.4315]]}}, "values": {"formation_energy_eV_per_atom": -0.373, "energy_above_hull_meV_per_atom": 11, "cohesive_energy_eV_per_atom": 5.73, "band_gap_eV": 0.0, "states_at_fermi_level_per_eV_per_atom": 0.49, "unenhanced_sommerfeld_coefficient_mJ_per_K2_per_mol_of_atoms": 1.16, "density_g_per_cm3": 8.7, "volume_Å3_per_atom": 17.93, "magnetic_order": "none", "formation_energy_with_spin_orbit_eV_per_atom": -0.375, "band_gap_with_spin_orbit_eV": 0.0, "states_at_fermi_level_with_spin_orbit_per_eV_per_atom": 0.49, "dimensions_of_bonding": 3, "is_polar": true, "nearest_neighbours_Å": {"Nb–Nb": 2.57, "Ge–Ge": 2.59, "Nb–Ge": 2.69, "Nb–Sn": 2.78}, "neighbours": {"Nb1 and Nb3": "3 Ge at 2.69 to 2.75 Å, 3 Sn at 2.86 to 3.04 Å and 9 Nb at 2.98 to 3.56 Å", "Nb2": "4 Ge (2 at 2.77 and 2 at 3.01 Å), 2 Sn at 2.80 and 2.83 Å and 9 Nb at 2.98 to 3.56 Å", "Nb4": "2 Ge at 2.73 Å, 4 Sn (1 at 2.78, 1 at 2.79 and 2 at 3.03 Å) and 9 Nb at 3.02 to 3.47 Å", "Nb5": "10 Nb (2 at 2.57 to 2.61 and 8 at 3.21 to 3.45 Å), 1 Ge at 2.72 Å and 3 Sn at 2.85 Å", "Sn1": "10 Nb at 2.78 to 3.02 Å", "Sn2": "10 Nb at 2.79 to 3.04 Å", "Ge1": "10 Nb at 2.69 to 3.01 Å", "Ge2": "2 Ge at 2.59 Å and 8 Nb at 2.73 to 2.77 Å"}, "shortest_distances_of_other_pairs_Å": {"Sn–Sn": 3.54, "Sn–Ge": 3.58}, "lowest_mixture_of_other_formulas": [{"formula": "Nb5SnGe2", "space_group": "I4/mcm", "share_of_atoms": 0.5, "formation_energy_eV_per_atom": -0.444, "structure_is_from": "Alexandria"}, {"formula": "Nb5Sn2Ge", "space_group": "I4/mcm", "share_of_atoms": 0.5, "formation_energy_eV_per_atom": -0.323, "structure_is_by_analogy": true}], "energy_above_that_mixture_meV_per_atom": 11}, "notes_on_the_results": {"notes": ["No lower state came from starting with parallel spins."]}, "run_times": {"relaxation_and_ground_state": ["The learned potential PET-MAD, first guess at the structure, which DFT may not use (16 atoms): 16 s on 4 vCPUs (AMD EPYC).", "r²SCAN single point, 4 runs (16 atoms): from 22 s (160 k-points, light settings) to 54 s (160 k-points, spin-polarised, light settings) on 4 vCPUs (Intel Xeon), summing to 2.7 min.", "r²SCAN single point (16 atoms, 320 k-points): 16 s on 16 vCPUs (Intel Xeon 6975P-C).", "r²SCAN relaxation (16 atoms, 160 k-points, 4 steps): 39 s on 4 vCPUs (AMD EPYC 9R45).", "r²SCAN single point with band energies (16 atoms, 160 k-points, bands at 186 k-points): 4 s on one H100 GPU.", "r²SCAN single point with density of states (16 atoms, 81 k-points, 648-point k-mesh for the density of states): 42 s on 4 vCPUs (Intel Xeon 6975P-C).", "r²SCAN+SOC single point with density of states (16 atoms, 81 k-points, 648-point k-mesh for the density of states): 80 s on 16 vCPUs (AMD EPYC).", "Together these used 43 vCPU-minutes and 4 s of an H100."]}}